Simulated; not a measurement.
{"conductor": "Rh (fcc)", "space_group": "Fm-3m (225)", "shape": "a free-standing (111) film", "atoms_in_the_bare_cut's_repeat": "Rh5", "cover_on_the_upper_face": "H", "nominal_thickness_nm_at_r²SCAN's_lattice": 1.1, "series": ["The (111) films of Rh (fcc), with H on the upper face", "Covers on the 1.10 nm (111) film of Rh (fcc)"], "about": "The ballistic conductance counts the channels that are open along the current, with the atoms at rest. It's the most that this perfect periodic structure could pass, with ideal contacts, and isn't a resistivity: a real line conducts far less once it's longer than a mean free path, and roughness can scatter its surface's states most.", "method": "Plane-wave PAW DFT in VASP, in r²SCAN, PBEsol and RPBE, at 450 eV, with the datasets H and Rh_pv, about 13 Å of vacuum and no dipole correction. The structure is r²SCAN's, and in PBEsol and RPBE it's scaled evenly to that method's own bulk volume, without being relaxed again. The self-consistent run, which gives the work function, has a Gaussian smearing of 0.06 eV, and k-points that span 60 Å or more. In its fixed potential we took the bands and their slopes at 170 k-points in r²SCAN. Our own script then continued each level linearly across its cell of that mesh, found the chemical potential at 300 K, and averaged the number of open channels over the electrons' energies. The bulk's values are calculated likewise, along the same direction. The nominal thickness is that of a layer that holds the conductor's atoms at the bulk's mean volume for an atom. The adsorption energy is over the bare film and half of a molecule of H2, at 0 K and with no zero-point energy, so a negative one binds. 1 fΩ m² is 10⁻¹⁵ Ω m², and one quantum is 77.5 µS.", "structure_found_by": "It's a flat cut through the crystal. It keeps r²SCAN's bulk lattice along its plane, in the shortest repeat. PBEsol relaxed all its atoms, both as cut and from a shaken start with no symmetry. The shaken one ended no lower, to within 4 meV, so r²SCAN then relaxed the other. Longer repeats and other packings weren't searched, so it needn't be the lowest form, and a real film might reconstruct or break up. One H atom in each 2 of those repeats was then set on the upper face at 6 places in turn, and the whole film was shaken and relaxed in PBEsol. Those ended up to 0.41 eV apart, and r²SCAN relaxed the lowest, in any symmetry that it nearly had and that cost it no energy. It did the same for the next that was over 0.02 eV higher, and this is the lower of the two. Other coverages, other orders and starts beneath the face weren't tried. The cover has one atom in every 2 repeats of the bare film, or 8.0 per nm². It's perfectly ordered, so it changes the bands but scatters nothing. Its atoms lie 2.7 Å apart, in rows that are 4.7 Å apart and run at 60° to [10-1] and 30° to [1-21]. r²SCAN's relaxation has 0.1 eV of smearing, and k-points that span 40 Å or more. With those it also tried a start with parallel moments and one with mixed signs. The cell is 0.009 eV lower with moments, so it was relaxed again with them, and the other methods start from those. Each method's final run also started from larger moments, whose state is taken, with no further relaxation, if it's over 3 meV lower. Another magnetic order may be lower still. The bare film, with which it's compared, is magnetic.", "tests": "Our sums gave free electrons' exact conductance within 1% in one, two and three dimensions, but they can miscount at a node or a small gap, usually upwards, unless the mesh there is very fine. Several metals' bulk conductances are within about 1% of those that a second code, our DFT code, gave by another method, and CoSi's and CuAl2's within 3%. A finer mesh moved most tested bulks' by at most about 1%. In seven films, of Cu, Ru, Mo, NiAl, MoP, CoSi and NbAs, a cutoff of 600 eV, 5 Å more vacuum, denser k-points or a finer mesh for the bands moved r²SCAN's conductance by at most 1.1%, its excess energy by 0.4% and its work function by 0.03 eV (0.7%). ", "lab_check": "The conductance hasn't been checked against measurements. The work functions missed our check, on 24 clean faces of ten elements, in films of 1.5 nm or more, against Derry, Kern and Worth's recommended values (as arXiv:1902.07811 quotes them). On average r²SCAN's were 0.28 eV (5.9%) off, PBEsol's 0.20 eV (4.2%) and RPBE's 0.41 eV (8.7%), mostly too low, where our mark was 5%. Their changes between faces were 38 to 43% off, against a mark of 35%, though about 89% had the right sign.", "doubts": ["Some of these results are doubtful; see the notes after them."], "results": {"r²SCAN": {"ballistic_conductance_along": {"[10-1]": {"in_quanta_of_2e2_over_h_per_nm_of_width": 23.4, "per_area_of_the_cross_section_per_fOhm_m2": 1.65, "the_bulk's_per_fOhm_m2": 2.31, "over_the_bulk's": 0.713, "over_the_bare_film's": 0.931, "quanta_with_the_chemical_potential_shifted_by_eV": {"-0.2": 24.3, "-0.1": 23.7, "+0.1": 23.2, "+0.2": 22.7}, "percent_in_the_up_spin": 50, "conductivity_over_the_bulk's_if_all_states_had_one_lifetime": 0.537}, "[1-21]": {"in_quanta_of_2e2_over_h_per_nm_of_width": 23.7, "per_area_of_the_cross_section_per_fOhm_m2": 1.67, "the_bulk's_per_fOhm_m2": 2.31, "over_the_bulk's": 0.724, "over_the_bare_film's": 0.963, "quanta_with_the_chemical_potential_shifted_by_eV": {"-0.2": 24.8, "-0.1": 23.9, "+0.1": 23.4, "+0.2": 22.9}, "percent_in_the_up_spin": 50, "conductivity_over_the_bulk's_if_all_states_had_one_lifetime": 0.57}}, "density_of_states_at_the_chemical_potential_per_eV_and_atom_of_the_conductor": 1.3, "the_bulk's_density_of_states": 1.23, "mean_of_the_two_faces'_work_functions_eV": 5.21, "adsorption_energy_eV_per_atom": -0.59, "moments_in_the_atoms'_spheres_muB": {"least": -0.06, "most": 0.31, "sum": 1.01}}, "PBEsol": {"lengths_scaled_by": 0.9935, "ballistic_conductance_along": {"[10-1]": {"in_quanta_of_2e2_over_h_per_nm_of_width": 23.9, "per_area_of_the_cross_section_per_fOhm_m2": 1.7, "the_bulk's_per_fOhm_m2": 2.33, "over_the_bulk's": 0.73, "over_the_bare_film's": 0.889, "quanta_with_the_chemical_potential_shifted_by_eV": {"-0.2": 24.4, "-0.1": 24.5, "+0.1": 23.1, "+0.2": 23.1}, "conductivity_over_the_bulk's_if_all_states_had_one_lifetime": 0.546}, "[1-21]": {"in_quanta_of_2e2_over_h_per_nm_of_width": 24.1, "per_area_of_the_cross_section_per_fOhm_m2": 1.71, "the_bulk's_per_fOhm_m2": 2.32, "over_the_bulk's": 0.738, "over_the_bare_film's": 0.921, "quanta_with_the_chemical_potential_shifted_by_eV": {"-0.2": 24.9, "-0.1": 24.9, "+0.1": 23.5, "+0.2": 23.2}, "conductivity_over_the_bulk's_if_all_states_had_one_lifetime": 0.571}}, "density_of_states_at_the_chemical_potential_per_eV_and_atom_of_the_conductor": 1.45, "the_bulk's_density_of_states": 1.24, "mean_of_the_two_faces'_work_functions_eV": 5.33, "adsorption_energy_eV_per_atom": -0.74, "moments_in_the_atoms'_spheres_muB": "none"}, "RPBE": {"lengths_scaled_by": 1.0128, "ballistic_conductance_along": {"[10-1]": {"in_quanta_of_2e2_over_h_per_nm_of_width": 23.6, "per_area_of_the_cross_section_per_fOhm_m2": 1.64, "the_bulk's_per_fOhm_m2": 2.26, "over_the_bulk's": 0.727, "over_the_bare_film's": 0.902, "quanta_with_the_chemical_potential_shifted_by_eV": {"-0.2": 24.1, "-0.1": 23.9, "+0.1": 22.8, "+0.2": 22.6}, "conductivity_over_the_bulk's_if_all_states_had_one_lifetime": 0.538}, "[1-21]": {"in_quanta_of_2e2_over_h_per_nm_of_width": 23.8, "per_area_of_the_cross_section_per_fOhm_m2": 1.66, "the_bulk's_per_fOhm_m2": 2.26, "over_the_bulk's": 0.735, "over_the_bare_film's": 0.934, "quanta_with_the_chemical_potential_shifted_by_eV": {"-0.2": 24.4, "-0.1": 24.3, "+0.1": 23.1, "+0.2": 22.6}, "conductivity_over_the_bulk's_if_all_states_had_one_lifetime": 0.564}}, "density_of_states_at_the_chemical_potential_per_eV_and_atom_of_the_conductor": 1.63, "the_bulk's_density_of_states": 1.38, "mean_of_the_two_faces'_work_functions_eV": 5.06, "adsorption_energy_eV_per_atom": -0.39, "moments_in_the_atoms'_spheres_muB": "none"}}, "agreement_on_the_conductance_per_area": {"[10-1]": {"range_across_methods_as_percent_of_their_mean": 3, "it_is": "below the bulk's in every method"}, "[1-21]": {"range_across_methods_as_percent_of_their_mean": 3, "it_is": "below the bulk's in every method"}}, "inside_the_film": {"about": "In r²SCAN. The shares of the conductance along [10-1] weigh each state by its projections on the atoms' spheres, which favour d orbitals.", "layers": 5, "spacings_of_the_top_layers_in_the_bulk_and_here_A": [[2.197, 2.187], [2.197, 2.193], [2.197, 2.187]], "the_cover": {"atoms_per_nm2": 8.0, "height_over_the_conductor's_highest_atom_A": 0.95, "bonds_within_1.25_times_its_shortest_A": {"Rh": [1.82, 1.82, 1.87]}, "percent_of_the_conductance": 0.1}, "percent_of_the_conductance_by_layer_from_the_top": [["Rh2", 21.0], ["Rh2", 21.0], ["Rh2", 16.6], ["Rh2", 19.9], ["Rh2", 21.3]]}, "structure_in_r²SCAN": {"repeat_A": [[4.0353, 2.3298, 0.0], [-1.3451, 2.3298, 0.0]], "currents'_directions": {"[10-1]": [1.0, 0.0, 0.0], "[1-21]": [0.0, -1.0, 0.0]}, "atoms_A": [["Rh", 1.28, 0.797, 7.573], ["Rh", -0.066, 0.02, 9.73], ["Rh", 2.628, 1.576, 11.918], ["Rh", 1.281, 0.798, 14.105], ["Rh", -0.045, 0.032, 16.286], ["Rh", 2.629, 3.13, 7.572], ["Rh", 1.28, 2.351, 9.729], ["Rh", 3.969, 3.903, 11.913], ["Rh", 2.627, 3.128, 14.113], ["Rh", 1.257, 2.337, 16.306], ["H", 2.607, 1.564, 17.257]], "their_moments_muB": [0.29, 0.09, -0.08, 0.06, 0.22, 0.27, 0.09, -0.07, 0.08, 0.16, 0.0]}, "notes_on_the_results": {"doubts": ["It has moments in r²SCAN, unlike the bulk in these runs. r²SCAN tends to overestimate a metal's moments, so they may be too large or spurious.", "The methods differ by over half on the largest moment, which is part of their spread."]}, "run_times": ["r²SCAN relaxation of a bulk crystal, in VASP, 2 runs (1 atoms): 15 to 30 s each on 16 vCPUs (AMD EPYC).", "r²SCAN bands of a bulk crystal, in VASP (1 atoms): 231 s on 16 vCPUs (Intel Xeon).", "PBEsol relaxation of a bulk crystal, in VASP, 2 runs (1 atoms): 5 to 12 s each on 16 vCPUs (AMD EPYC).", "PBEsol bands of a bulk crystal, in VASP (1 atoms): 99 s on 16 vCPUs (AMD EPYC).", "RPBE relaxation of a bulk crystal, in VASP, 2 runs (1 atoms): 14 to 16 s each on 16 vCPUs (AMD EPYC).", "RPBE bands of a bulk crystal, in VASP (1 atoms): 103 s on 16 vCPUs (AMD EPYC).", "PBEsol relaxation of a film, in VASP, 10 runs (5 to 11 atoms): 64 to 1,863 s each on 16 vCPUs (AMD EPYC, Intel Xeon).", "r²SCAN relaxation of a film, in VASP, 6 runs (5 to 11 atoms): 184 to 1,829 s each on 16 vCPUs (AMD EPYC, Intel Xeon).", "r²SCAN single point of a film, in VASP, 10 runs (5 to 11 atoms): 216 to 1,590 s each on 16 vCPUs (AMD EPYC, Intel Xeon).", "r²SCAN bands of a film, in VASP, 2 runs (5 to 11 atoms): 514 to 4,411 s each on 16 vCPUs (AMD EPYC).", "r²SCAN single point of a bulk crystal, in VASP (1 atoms): 71 s on 16 vCPUs (Intel Xeon).", "PBEsol bands of a film, in VASP, 2 runs (5 to 11 atoms): 254 to 1,071 s each on 16 vCPUs (AMD EPYC).", "PBEsol single point of a film, in VASP, 4 runs (5 to 11 atoms): 73 to 646 s each on 16 vCPUs (AMD EPYC, Intel Xeon).", "PBEsol single point of a bulk crystal, in VASP (1 atoms): 22 s on 16 vCPUs (AMD EPYC).", "RPBE bands of a film, in VASP, 2 runs (5 to 11 atoms): 228 to 1,420 s each on 16 vCPUs (AMD EPYC, Intel Xeon).", "RPBE single point of a film, in VASP, 4 runs (5 to 11 atoms): 94 to 955 s each on 16 vCPUs (AMD EPYC).", "RPBE single point of a bulk crystal, in VASP (1 atoms): 17 s on 16 vCPUs (AMD EPYC).", "r²SCAN relaxation of a molecule, in VASP, 2 runs (2 atoms): 26 to 31 s each on 16 vCPUs (AMD EPYC).", "r²SCAN single point of a molecule, in VASP (2 atoms): 12 s on 16 vCPUs (AMD EPYC).", "PBEsol relaxation of a molecule, in VASP, 2 runs (2 atoms): 6 to 11 s each on 16 vCPUs (AMD EPYC, Intel Xeon).", "PBEsol single point of a molecule, in VASP (2 atoms): 7 s on 16 vCPUs (AMD EPYC).", "RPBE relaxation of a molecule, in VASP, 2 runs (2 atoms): 6 to 25 s each on 16 vCPUs (AMD EPYC).", "RPBE single point of a molecule, in VASP (2 atoms): 8 s on 16 vCPUs (AMD EPYC)."]}